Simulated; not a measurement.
{"formula": "Ba3MgZn8", "space_group": "P3m1", "property": "relaxed structure and formation energy", "method": {"name": "r²SCAN", "program": "dft", "known_error": "On alloys and other crystals with few anions or none in our tests, it missed measured formation enthalpies by 0.05 eV per atom and volumes by 1.5% on average. Its competing phases and elements may have used any of our builds. Put on one zero, their energies agreed within 0.13 meV per atom in nine of ten, but about one magnetic run in fifty ended in another state."}, "notes": ["The hull is built from a list of measured and predicted phases of these elements, in the same method. Most of those were relaxed by a learned potential and then loosely by DFT, which in a few left the potential's cell as it was.", "The states at the Fermi level are averaged over about 0.1 eV.", "A label such as Ba1 counts that element's sites, in the structure's order.", "The formation energy is relative to bcc Ba, hcp Mg and hcp Zn.", "Our list of phases has no other structure of this formula, so none was compared."], "caution": "Some of these results are doubtful; see the notes after them.", "values": {"formation_energy_eV_per_atom": -0.109, "energy_above_hull_meV_per_atom": 118, "cohesive_energy_eV_per_atom": 1.74, "band_gap_eV": 0.0, "states_at_fermi_level_per_eV_per_atom": 0.38, "unenhanced_sommerfeld_coefficient_mJ_per_K2_per_mol_of_atoms": 0.89, "density_g_per_cm3": 5.64, "volume_Å3_per_atom": 23.56, "magnetic_order": "none", "dimensions_of_bonding": 3, "is_polar": true, "nearest_neighbours_Å": {"Zn–Zn": 2.62, "Mg–Zn": 2.9, "Ba–Zn": 3.26}, "neighbours": {"Ba1": "12 Zn (3 at 3.26, 3 at 3.53 and 6 at 3.54 Å), 3 Mg at 3.52 Å and 1 Ba at 3.61 Å", "Ba2": "12 Zn (3 at 3.32, 3 at 3.53 and 6 at 3.54 Å) and 4 Ba (1 at 3.61 and 3 at 3.67 Å)", "Ba3": "12 Zn (6 at 3.42, 3 at 3.49 and 3 at 3.58 Å), 3 Ba at 3.67 Å and 1 Mg at 3.80 Å", "Mg": "12 Zn (3 at 2.90, 3 at 3.51 and 6 at 3.78 Å) and 4 Ba (3 at 3.52 and 1 at 3.80 Å)", "Zn1": "6 Zn (3 at 2.68 and 3 at 2.75 Å) and 6 Ba (3 at 3.53 and 3 at 3.58 Å) [icosahedron]", "Zn2": "6 Zn (3 at 2.67 and 3 at 2.68 Å), 3 Mg at 3.51 Å and 3 Ba at 3.53 Å", "Zn3": "4 Zn (2 at 2.68 and 2 at 2.71 Å), 1 Mg at 2.90 Å and 5 Ba (1 at 3.49 and 4 at 3.54 Å) [2 more Zn at 3.37 Å]", "Zn4": "4 Zn (2 at 2.62, 1 at 2.67 and 1 at 2.75 Å) and 4 Ba (1 at 3.26, 1 at 3.32 and 2 at 3.42 Å)"}, "lowest_mixture_of_other_formulas": [{"formula": "BaZn5", "space_group": "Cmcm", "share_of_atoms": 0.607, "formation_energy_eV_per_atom": -0.26, "structure_is_from": "the Materials Project"}, {"formula": "Ba2Zn3", "space_group": "Immm", "share_of_atoms": 0.268, "formation_energy_eV_per_atom": -0.215, "structure_is_from": "Alexandria"}, {"formula": "BaMg2", "space_group": "P6_3/mmc", "share_of_atoms": 0.125, "formation_energy_eV_per_atom": -0.097, "structure_is_from": "the Materials Project"}], "energy_above_that_mixture_meV_per_atom": 118}, "structure": {"cell": {"a": 6.075, "c": 8.843}, "sites": [["Ba", "1a", 0, 0, 0], ["Ba", "1a", 0, 0, 0.4087], ["Ba", "1b", "1/3", "2/3", 0.5323], ["Mg", "1b", "1/3", "2/3", 0.9615], ["Zn", "1c", "2/3", "1/3", 0.4499], ["Zn", "1c", "2/3", "1/3", 0.9581], ["Zn", "3d", 0.5182, 0.4818, 0.204], ["Zn", "3d", 0.8106, 0.1894, 0.7089]], "relaxed_in": "r²SCAN", "before_relaxation": {"source": "a calculated one from the Alexandria database", "space_group": "P3m1", "cell": {"a": 6.057, "c": 9.079}, "sites": [["Ba", "1a", 0, 0, 0], ["Ba", "1a", 0, 0, 0.4084], ["Ba", "1b", "1/3", "2/3", 0.5351], ["Mg", "1b", "1/3", "2/3", 0.9409], ["Zn", "1c", "2/3", "1/3", 0.4458], ["Zn", "1c", "2/3", "1/3", 0.9611], ["Zn", "3d", 0.507, 0.493, 0.2034], ["Zn", "3d", 0.8155, 0.1845, 0.7099]]}}, "notes_on_the_results": {"notes": ["DFT reaches this structure both by itself and after a learned potential has taken the relaxation's first steps. No distortion of lower symmetry was looked for, except any that an order of spins or orbitals brings, so the crystal may be unstable against one.", "In a separate calculation of its elastic constants at 0 K, a strain lowered the structure's energy, so it came out mechanically unstable. These values are for it undistorted.", "No lower state came from starting with parallel spins."]}, "run_times": {"relaxation_and_ground_state": ["The learned potential PET-MAD, first guess at the structure, which DFT may not use (12 atoms): 13 s on 4 vCPUs (Intel Xeon).", "r²SCAN single point, 6 runs (12 atoms): from 23 s (144 k-points, light settings) to 52 s (384 k-points) on 4 vCPUs (Intel Xeon), summing to 4.2 min.", "r²SCAN relaxation (12 atoms, 196 k-points, 7 steps): 21 s on 16 vCPUs (Intel Xeon).", "r²SCAN relaxation (12 atoms, 75 k-points, 6 steps): 37 s on 4 vCPUs (Intel Xeon).", "r²SCAN single point with band energies (12 atoms, 240 k-points, bands at 117 k-points): 26 s on 16 vCPUs (Intel Xeon).", "Together these used 33 vCPU-minutes."]}}